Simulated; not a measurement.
{"formula": "LaYS2", "space_group": "P4/mmm", "property": "electric field gradients and quadrupole couplings", "method": {"name": "r²SCAN", "program": "dft", "known_error": "In our tests on 74 crystals, 83 quadrupole couplings of various elements lay typically 10% from the measured ones, and within 25% four times in five, though small ones can be far off."}, "notes": ["The gradients are for atoms at rest. Vzz is the tensor's principal value of largest size. A coupling is the size of eQVzz/h, for the isotope's tabulated quadrupole moment Q (Stone, IAEA, INDC(NDS)-0833, 2021). A site's number counts its element's sites in the structure's order."], "caution": "Some of these results are doubtful; see the notes after them.", "structure": {"cell": {"a": 4.049, "c": 5.718}, "sites": [["La", "1a", 0, 0, 0], ["Y", "1d", 0.5, 0.5, 0.5], ["S", "1b", 0, 0, 0.5], ["S", "1c", 0.5, 0.5, 0]], "relaxed_in": "r²SCAN", "starting_structure": "a calculated one from the Open Quantum Materials Database"}, "values": {"sites": {"La": {"Vzz_1e21_V_per_m2": 0.23, "asymmetry": 0.0, "Vzz_axis": "along c (towards a neighbouring S)", "isotope": "139La", "quadrupole_coupling_size_MHz": 1.14, "highest_NQR_line_MHz": 0.244}, "Y": {"Vzz_1e21_V_per_m2": -0.64, "asymmetry": 0.0}, "S1": {"Vzz_1e21_V_per_m2": -3.8, "asymmetry": 0.0, "isotope": "33S", "quadrupole_coupling_size_MHz": 6.37, "highest_NQR_line_MHz": 3.19}, "S2": {"Vzz_1e21_V_per_m2": 3.7, "asymmetry": 0.0, "isotope": "33S", "quadrupole_coupling_size_MHz": 6.21, "highest_NQR_line_MHz": 3.11}}}, "ground_state": {"method": "r²SCAN", "program": "dft", "energy_above_hull_meV_per_atom": 57, "magnetic_order": "none"}, "notes_on_the_results": {"notes": ["At Y, S1 and S2, a coarser mesh of k-points may change the gradient by up to a quarter, or by 0.04 × 10²¹ V/m² where it is small.", "The remaining notes are on the crystal's structure and ground state.", "The crystal lies 57 meV per atom above another structure of this formula, one built by analogy with a form of LaTmS₂, in space group R-3m."]}, "run_times": {"this_property": ["r²SCAN single point with electric field gradients (4 atoms, 10,976 k-points): 13 s on 16 vCPUs (Intel Xeon).", "r²SCAN single point with electric field gradients (4 atoms, 3,920 k-points): 26 s on 4 vCPUs (Intel Xeon).", "Together these used 5.2 vCPU-minutes."]}}